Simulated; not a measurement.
{"material": "amorphous Ti₄₉Hf₂₈Ta₂₃ oxide", "nominal_atomic_percent": {"Hf": 8.99, "O": 67.9, "Ta": 7.38, "Ti": 15.73}, "how_its_cells_were_made": "The learned potential PET-MAD-S 1.6 cooled 6 melts of about 100 atoms (starting temperature 3600 to 4400 K) at 80 to 97 K/ps, with its pressure corrected to DFT's, to 45% of their starting temperature, and then to 300 K in a few ps. VASP, in r²SCAN+rVV10 without spin, then relaxed each glass's atoms and volume at 0 K. Springs kept the hot anions from pairing. So fast a quench leaves more disorder than a real glass has, and the composition may really crystallise or unmix.", "cell": "Number 3 of 6. One cell's values scatter about the glass's.", "atoms_in_the_cell": {"Hf": 9, "O": 65, "Ta": 6, "Ti": 16}, "structure": {"method": "A learned potential's quench, last relaxed in r²SCAN+rVV10 by our DFT code.", "cubic_cell_side_angstrom": 10.566, "positions_angstrom": {"Hf": [[4.13, 1.91, 0.9], [4.34, 3.44, 4.64], [4.76, 5.68, 7.01], [7.75, 5.14, 4.89], [9.7, 5.43, 2.26], [10.3, 8.27, 0.1], [9.72, 2.15, 4.05], [6.27, 9.36, 8.03], [6.58, 0.72, 3.12]], "O": [[5.42, 2.34, 7.33], [2.59, 10.53, 7.54], [5.89, 2.08, 4.68], [0.82, 8.08, 7.39], [6.49, 9.06, 4.07], [0.98, 5.28, 6.72], [5.07, 5.11, 8.95], [1.81, 10.19, 2.84], [4.7, 6.99, 5.52], [5.73, 8.32, 9.81], [8.0, 0.85, 4.8], [6.51, 6.49, 3.67], [8.98, 8.04, 9.25], [10.44, 3.98, 8.95], [4.66, 0.04, 3.76], [3.24, 6.83, 7.76], [4.12, 6.39, 0.6], [7.95, 4.39, 2.94], [5.55, 2.59, 10.17], [0.86, 6.86, 9.78], [2.29, 5.03, 9.43], [3.33, 2.12, 2.98], [7.75, 5.68, 9.31], [10.49, 3.96, 3.34], [0.59, 1.88, 10.35], [8.36, 3.26, 5.28], [8.26, 1.88, 2.48], [8.02, 2.47, 10.34], [10.29, 9.86, 1.54], [5.98, 4.54, 5.65], [5.05, 0.38, 8.66], [0.87, 7.91, 3.64], [6.29, 7.11, 7.83], [3.29, 1.72, 5.61], [4.49, 4.76, 3.1], [8.6, 5.9, 6.57], [5.86, 2.44, 2.11], [0.32, 2.62, 5.58], [9.24, 7.42, 1.62], [5.1, 9.51, 6.47], [7.71, 9.75, 2.03], [0.7, 1.87, 2.46], [7.96, 8.72, 6.89], [7.25, 10.46, 9.69], [5.42, 0.12, 1.29], [2.29, 3.98, 4.27], [1.86, 7.91, 1.15], [8.96, 8.93, 4.32], [3.31, 2.1, 9.43], [6.52, 7.65, 1.45], [10.47, 0.27, 4.56], [2.59, 3.35, 0.87], [7.32, 0.59, 7.14], [8.93, 6.5, 3.86], [7.71, 3.05, 7.98], [10.04, 0.07, 7.11], [1.93, 2.66, 7.67], [0.72, 9.85, 9.77], [1.21, 5.32, 1.7], [2.79, 0.42, 0.71], [9.0, 4.47, 0.68], [6.28, 5.12, 0.98], [4.11, 7.69, 3.02], [3.56, 4.26, 6.35], [2.89, 9.28, 4.81]], "Ta": [[4.72, 8.69, 4.85], [5.94, 6.28, 10.03], [7.72, 7.89, 3.04], [1.65, 3.19, 9.49], [0.94, 9.83, 7.91], [6.65, 1.72, 9.0]], "Ti": [[6.52, 9.49, 0.59], [5.17, 6.16, 2.32], [1.69, 3.47, 2.6], [8.73, 3.97, 9.41], [1.07, 0.6, 1.01], [10.49, 9.47, 3.38], [3.75, 1.47, 7.71], [7.03, 2.21, 6.13], [7.45, 3.28, 1.53], [2.4, 8.42, 2.85], [8.75, 10.1, 5.9], [2.25, 6.18, 0.42], [3.02, 0.59, 4.16], [1.61, 3.7, 6.09], [8.16, 7.01, 7.86], [1.57, 6.41, 7.99]]}}, "density": {"method": "The volume that VASP's r²SCAN+rVV10 gave after the learned potential's quench.", "known_error": "It was 4% from the measured density (root mean square) in 45 oxide glasses and dense films.", "g_per_cm3": 6.33}, "thermal_conductivity": {"method": "Calculated by the harmonic theory of Allen and Feldman, in r²SCAN+rVV10 without spin, by our plane-wave PAW DFT code. That relaxed the cell's atoms again at its volume, to 0.003 eV/Å, and found its force constants by perturbation theory, at 500 eV and Γ. They were interpolated to 4×4×4 wavevectors, with the long-ranged forces of the Born charges. A mode's diffusivity sums its couplings to the others by the heat flux, and we gave that sum's delta function a Gaussian's standard deviation of 1.3 meV, which is four spacings of the lower half of the modes. The modes have Bose–Einstein statistics, and the structure is frozen at every temperature. Anharmonicity, the long free paths of sound waves, any electrons' heat and a film's interfaces are left out.", "known_error": "It usually reads low, and it failed its check on films. For about 55 bulk oxide glasses at room temperature, it gave a median 0.8 of the measured value, and 0.65 to 1.1 for eight in ten. About a quarter of those were measured as diffusivities, which we multiplied by our own heat capacities. For 19 oxide and nitride films the median was 0.8 too, but that range was 0.5 to 1.6, and it predicted the changes between one laboratory's films no better than assuming none. In–Zn and In–Ga–Zn oxides read 0.45 to 0.75, and no oxide of Hf or Zr could be checked. Other temperatures are nearly unchecked, and the cold values can be much lower still, as Si₃N₄'s was at 100 K.", "at_300_k_w_per_m_k": 0.866, "along_x_y_and_z_at_300_k_w_per_m_k": [0.818, 0.862, 0.92], "by_temperature_w_per_m_k": {"100 K": 0.388, "150 K": 0.562, "200 K": 0.696, "250 K": 0.794, "300 K": 0.866, "400 K": 0.959, "500 K": 1.01, "600 K": 1.04}}, "dielectric_response": {"method": "Perturbation theory in r²SCAN+rVV10 by our DFT code, on a shifted 2×2×2 mesh, with the ions' part from the harmonic modes at Γ. One soft mode can dominate that part in a cell.", "known_error": "These weren't themselves checked against measurements. In 356 oxide cells both constants were a median 2% above those of a method in VASP, whose static constant erred by about 25% against measured oxides. That one was 1.6 to 1.8 times too high for five of nine films with much La or Zr, and only 0.4 to 0.6 of the four highest measured constants, those of Nb₂O₅, SrTa₂O₆, LaLuO₃ and a bismuth borate.", "electronic_dielectric_constant": 4.8, "static_dielectric_constant": 20.3, "mean_born_charges_e": {"Hf": 5.4, "O": -2.5, "Ta": 5.88, "Ti": 4.92}}, "run_times": ["r²SCAN+rVV10 relaxation, perturbation theory with a field and Allen–Feldman sums in our DFT code (96 atoms): 554 s on 16 vCPUs (AMD EPYC)."]}